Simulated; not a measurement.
{"formula": "LiBaP", "space_group": "P6_3/mmc", "property": "band gap under pressure", "method": {"name": "r²SCAN+rVV10, from cells of slightly less and more volume with the shape and atoms relaxed, at 0 K", "program": "dft", "known_error": "In our tests of r²SCAN on nine mostly stiff crystals without moments, the gap's dE/d ln V was on average 1.0 eV from the measured one and its dE/dP 7 meV per GPa, though a soft crystal's error per GPa can be many times that."}, "notes": ["The remaining notes are on the crystal's structure and ground state.", "The gap in r²SCAN+rVV10 is typically 20 to 30% too narrow, by our tests."], "caution": "Some of these results are doubtful; see the notes after them.", "values": {"gap_slope_with_pressure_meV_per_GPa": -36.3, "gap_slope_with_log_volume_eV": 1.57, "least_direct_gap_slope_with_log_volume_eV": 0.94, "hydrostatic_bulk_modulus_GPa": 43.2}, "structure": {"cell": {"a": 4.501, "c": 8.673}, "sites": [["Li", "2c", "1/3", "2/3", 0.25], ["Ba", "2a", 0, 0, 0], ["P", "2d", "1/3", "2/3", 0.75]], "relaxed_in": "r²SCAN+rVV10", "starting_structure": "a calculated one from the Materials Project"}, "ground_state": {"method": "r²SCAN+rVV10", "program": "dft", "energy_above_hull_meV_per_atom": 0, "band_gap_eV": 1.32, "magnetic_order": "none"}, "notes_on_the_results": {"notes": ["With 2% less and more volume (steps of 0.02 in ln V), and the shape and atoms relaxed, the pressure changes by +0.90 and −0.83 GPa, which is a bulk modulus of 43.2 GPa. Each 1% of volume changes a by 0.31% and c by 0.37%.", "The r²SCAN+rVV10 gap changes by −32 meV when squeezed and by +30 meV when stretched, so dE/d ln V is 1.57 eV and dE/dP is −36.3 meV per GPa.", "The least direct gap changes by −21 meV when squeezed and by +17 meV when stretched, so its dE/d ln V is 0.94 eV and its dE/dP is −21.9 meV per GPa.", "A slope of under 1 eV in the volume is within the method's error, so even its sign is unsure."]}, "run_times": {"this_property": ["r²SCAN+rVV10 relaxation in a fixed cell, 5 runs (6 atoms, 320 k-points, 1 step): 7 to 8 s each on 4 vCPUs (AMD EPYC), summing to 37 s.", "r²SCAN+rVV10 single point with band energies, 3 runs (6 atoms, 75 k-points, bands at 39 k-points): 6 to 8 s each on 4 vCPUs (AMD EPYC), summing to 21 s.", "Together these used 3.9 vCPU-minutes."]}}